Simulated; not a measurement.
{"formula": "Gd2Au5Al10Si2", "space_group": "I4/mmm", "property": "relaxed structure and formation energy", "method": {"name": "r²SCAN", "program": "our DFT code", "known_error": "On alloys and other crystals with few anions or none in our tests, it missed measured formation enthalpies by 0.05 eV per atom and volumes by 1.5% on average. Its competing phases and elements may have used one too. Put on one zero, their energies agreed within 0.13 meV per atom in nine of ten, but about one magnetic run in fifty ended in another state."}, "notes": ["A learned potential took the relaxation's first steps, and DFT finished it. No distortion of lower symmetry was looked for, except any that an order of spins or orbitals brings, so the crystal may be unstable against one.", "The values with spin–orbit coupling rest on a further run, with no atom moved and the spins started along c. All the others leave it out. In our tests on six compounds, our DFT code and VASP differed by 0.01 eV per atom on average in the coupling's effect on the formation energy.", "The hull is built from a list of measured and predicted phases of these elements, in the same method. Most of those were relaxed by a learned potential and then loosely by DFT, which in a few left the potential's cell as it was.", "In our tests the cohesive energies of 22 transition metals missed by 0.4 eV per atom on average, and a compound carries its elements' errors in proportion.", "The states at the Fermi level are averaged over about 0.1 eV.", "A label such as Au1 counts that element's sites, in the structure's order.", "Our list of phases has no other structure of this formula, so none was compared.", "r²SCAN can choose the wrong magnetic order in a metal."], "caution": "Some of these results are doubtful; see the notes after them.", "structure": {"cell": {"a": 4.251, "c": 38.877}, "sites": [["Gd", "4e", 0, 0, 0.1104], ["Au", "2a", 0, 0, 0], ["Au", "4e", 0, 0, 0.2116], ["Au", "4e", 0, 0, 0.4249], ["Al", "4d", 0, 0.5, 0.25], ["Al", "8g", 0, 0.5, 0.0384], ["Al", "8g", 0, 0.5, 0.1746], ["Si", "4e", 0, 0, 0.3633]], "relaxed_in": "r²SCAN", "before_relaxation": {"source": "a calculated one from the Open Quantum Materials Database", "space_group": "I4/mmm", "cell": {"a": 4.283, "c": 39.037}, "sites": [["Gd", "4e", 0, 0, 0.1103], ["Au", "2a", 0, 0, 0], ["Au", "4e", 0, 0, 0.2117], ["Au", "4e", 0, 0, 0.4248], ["Al", "4d", 0, 0.5, 0.25], ["Al", "8g", 0, 0.5, 0.0386], ["Al", "8g", 0, 0.5, 0.1741], ["Si", "4e", 0, 0, 0.363]]}}, "values": {"formation_energy_eV_per_atom": -0.574, "energy_above_hull_meV_per_atom": 17, "cohesive_energy_eV_per_atom": 4.28, "band_gap_eV": 0.0, "states_at_fermi_level_per_eV_per_atom": 0.25, "unenhanced_sommerfeld_coefficient_mJ_per_K2_per_mol_of_atoms": 0.59, "density_g_per_cm3": 7.68, "volume_Å3_per_atom": 18.49, "magnetic_order": "antiferromagnetic", "kind_of_order_is_decided_in_this_method": false, "net_moment_μB_per_formula_unit": 0.0, "formation_energy_with_spin_orbit_eV_per_atom": -0.607, "band_gap_with_spin_orbit_eV": 0.0, "states_at_fermi_level_with_spin_orbit_per_eV_per_atom": 0.24, "dimensions_of_bonding": 3, "is_polar": false, "nearest_neighbours_Å": {"Au–Si": 2.4, "Au–Al": 2.56, "Gd–Si": 3.18}, "neighbours": {"Gd": "4 Si at 3.18 Å, 8 Al (4 at 3.28 and 4 at 3.51 Å) and 4 Au at 3.30 Å", "Au1 and Au2": "8 Al at 2.57 to 2.60 Å [cube]", "Au3": "1 Si at 2.40 Å, 4 Al at 2.56 Å and 4 Gd at 3.30 Å", "Al1": "4 Au at 2.60 Å and 6 Al (2 at 2.93 and 4 at 3.01 Å)", "Al2": "4 Au (2 at 2.56 and 2 at 2.60 Å), 5 Al (1 at 2.98 and 4 at 3.01 Å) and 2 Gd at 3.51 Å", "Al3": "2 Au at 2.57 Å, 2 Si at 2.59 Å, 5 Al (1 at 2.93 and 4 at 3.01 Å) and 2 Gd at 3.28 Å", "Si": "1 Au at 2.40 Å, 4 Al at 2.59 Å and 4 Gd at 3.18 Å"}, "lowest_mixture_of_other_formulas": [{"formula": "GdAu2Al4Si", "space_group": "P4/nmm", "share_of_atoms": 0.632, "formation_energy_eV_per_atom": -0.608, "structure_is_by_analogy": true}, {"formula": "GdAu4Al8Si", "space_group": "I4/mmm", "share_of_atoms": 0.368, "formation_energy_eV_per_atom": -0.56, "structure_is_by_analogy": true}], "energy_above_that_mixture_meV_per_atom": 17}, "notes_on_the_results": {"notes": ["The formation energy is relative to ferromagnetic hcp Gd, fcc Au, fcc Al and diamond Si.", "The magnetic order is undecided, since the lowest states are too close to rank with confidence."]}, "run_times": {"relaxation_and_ground_state": ["Our DFT code, r²SCAN single point (19 atoms, 49 k-points, spin-polarised): 22 s on 4 vCPUs (AMD EPYC).", "Our DFT code, r²SCAN single point, 13 runs (spin-polarised): from 11 s (19 atoms, 121 k-points, light settings) to 5.8 min (76 atoms, 144 k-points, light settings) on 16 vCPUs (AMD EPYC), summing to 11 min.", "Our DFT code, r²SCAN relaxation (19 atoms, 121 k-points, spin-polarised, 5 steps): 25 s on 16 vCPUs (AMD EPYC).", "Our DFT code, r²SCAN single point with band energies (38 atoms, 128 k-points, bands at 59 k-points, spin-polarised): 78 s on 16 vCPUs (AMD EPYC).", "Our DFT code, r²SCAN single point with density of states (38 atoms, 49 k-points, 392-point k-mesh for the density of states, spin-polarised): 59 s on 16 vCPUs (AMD EPYC).", "Our DFT code, r²SCAN+SOC single point with density of states (38 atoms, 49 k-points, 392-point k-mesh for the density of states): 22 min on 16 vCPUs (AMD EPYC).", "Together these used 9.5 vCPU-hours."]}}